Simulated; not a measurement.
{"subject": "A step of wet etching: the Si–Ge bond of Si(OH)₃–Ge(SiH₃)₃, attacked in water by water, with 3 further water molecules", "context": "The cluster is a free molecule that stands for one site of SiGe, with no lattice to hold it. The etchant is met in rinses and every aqueous bath. Clusters and etchants are crossed systematically, so this needn't be a workable etch, and one step's rate isn't a film's etch rate.", "cluster_smiles": "O[Si:1](O)(O)[Ge:2]([SiH3])([SiH3])[SiH3]", "etchant_smiles": "[OH2:3]", "numbered_atoms": "1 is the centre, 2 leaves it, and 3 or an atom like it attacks. Protons on N, O, S and halogens are free to move, so the names are of the starting forms.", "total_charge": 0, "method": {"search": "A learned potential (OrbMol-v2), with a correction for the solvent that we fitted to DFT, searched at random for the complexes, intermediates and saddles, with protons passing directly or by way of the other molecules. It kept only paths on which the named etchant breaks the named bond, though a water may bind the centre too, and which leave the cluster's other bonds whole. So an attack by another of the molecules, on another bond or on a capping group may be faster. Most of that search ran on a quicker network that we taught to copy the potential, which then refined the lowest. All structures are closed shells, so no path by way of radicals, or of the solid's own electrons and holes, was searched.", "structures_and_vibrations": "B3LYP-D4 in PySCF, in a C-PCM continuum of water with SMD's radii (but at least 2 Å for metals), then converged the lowest candidates, followed each saddle downhill to both its ends by relaxations in short steps, and gave the vibrations, by differences of its forces. Its basis is def2-SVP on H to F, and def2-TZVP on heavier atoms without the main groups' f functions, with diffuse functions on N, chalcogens and halogens. Every structure, vibration and energy here is from DFT or beyond. ", "energies": "Final energies are single points by PySCF, in the def2-TZVPD basis with density fitting, in SMD's continuum of water at 25 °C, with SMD18's radii for Br and I and at least 2 Å for each metal. Elements past Kr have def2's scalar-relativistic core potentials, and there is no other relativity, no spin–orbit coupling and no counterpoise correction. The second continuum is C-PCM, with 1.2 times the van der Waals radii (1.32 Å for H, and at least 2.4 Å for metals) and no surface tensions. The values in a vacuum are on the same structures. There most ions with two or more negative charges don't bind their last electrons, which only the basis holds in. CCSD(T) is a composite estimate of its basis limit in a vacuum, with ωB97M-V's solvation energy added: Hartree–Fock in quadruple zeta, MP2's correlation extrapolated from triple and quadruple zeta (both by PySCF), and Psi4's DLPNO-CCSD(T) less its local MP2 in triple zeta, with its normal cut-offs, but for a tight one on pairs and looser ones on triples. The bases are jun-cc-pV(n+d)Z for H, B to F and Al to Cl, cc-pwCVnZ for the d block, and aug-cc-pwCVnZ less its highest diffuse shell for the heavier p block, with core potentials from Cu on. The d block's outer cores and the heavier p block's d shells are correlated, and other cores are frozen. On 14 small reactions of ours, the local approximation was 0.014 eV (0.6% of their mean size) from canonical CCSD(T) on average, and at most 0.04 eV (3%), and bound every complex a little too weakly.", "charges_and_bond_orders": "Charges, Wiberg's bond orders (both in intrinsic atomic orbitals) and frontier levels are ωB97M-V's in SMD. Atoms are numbered by their lines in that point's own structure, and angles are in degrees.", "free_energies": "A free energy adds to each method's energy the zero-point and thermal terms of a rigid rotor and harmonic oscillator, with Grimme's free-rotor entropy for soft modes, at 1 mol/L. Each state is the lowest arrangement that was found for it, with no symmetry number or entropy of conformers, so values are for one bond. Changes of conformer and of hydrogen bonds, the moves of protons away from an intermediate's centre or within the reactants' and products' complexes, and a metal's uptake of water are all taken to be fast.", "barriers_and_rates": "The barrier is the largest rise in free energy along the path, from the separate reactants, their complex, or any intermediate that is reached before that rise's top. B3LYP-D4, with estimated thermal terms, judges which minima off the path are so reached. But where such a minimum seemed deep enough to raise the barrier, and its way in lay within about 30 kJ/mol of that top, ωB97M-V at 25 °C settles it for all methods. Every method's barrier is along the path that is lowest by ωB97M-V, which needn't be its own lowest. Rates are Eyring's, with no tunnelling or recrossing. The continuum is that of pure water at 25 °C at every temperature, which is a rough stand-in for a hot or concentrated bath, and its own entropy is counted in the energy. Bringing molecules together costs a gas's entropy here, so a barrier from the separate reactants probably grows too fast with temperature, by roughly 15 kJ/mol in 100 K, and these rates give no reliable activation energy."}, "known_errors": "These calculations missed their check against measurements, in every method. On 31 measured rates of molecules in water, ωB97M-V's barriers are 13 kJ/mol (17%) off on average, which is over a hundredfold in rate. It orders 49 of 53 clearly different pairs of molecules' rates rightly, but its differences are about as far off as the measured ones are large. Against 19 etch rates of Si, Ge and their compounds, each taken as one site's barrier, it's 27 kJ/mol (30%) off, and orders only 16 of 21 clear pairs rightly, so it doesn't predict selectivities. Its 22 activation energies are 30 kJ/mol (51%) too low on average. No molecule tested an oxidation, fluoride's attack on Si, or any bond of Si or Ge but Si–O, and nothing tested HfO₂, ZrO₂, a low-k film or any III–V compound but AlN. For bonds of Ge, ωB97M-V rightly makes SiGe slower than Si in TMAH, but with a barrier 40 kJ/mol (46%) too high. That of Ge in H₂O₂ is 57 (83%) too high, which wrongly makes it slower than Si there, though it really etches far faster. In our own tests, three new searches in place of the one, with an earlier and less thorough way of following them up, moved 102 barriers by 4 kJ/mol (6%) on average, 13 of them by over 10, and by at most 26. Converging and vibrating the structures again in a triple-zeta basis on every atom moved 21 smaller cases' barriers by 1.2 kJ/mol (1.4%) on average, and by at most 4. The forces leave out the grid's response. Adding it, on a finer grid, moved 34 structures' free energies by 0.3 kJ/mol on average (0.4% of a typical barrier), and by at most 3.", "separate_reactants": {"about": "The zero of every level is the cluster alone at 1 mol/L, and the etchant together with its waters at 13.8 mol/L, which is pure water's 55.3 shared among such clusters, each in the continuum.", "cluster": {"centre": "Si2", "centre's_charge": 1.62, "centre's_neighbours": [{"atoms": "Si2–Ge5", "group": "Ge(Si)(Si)(Si), which leaves", "length_ang": 2.378, "bond_order": 0.87, "charge": -0.4}, {"atoms": "Si2–O1", "group": "OH", "length_ang": 1.648, "bond_order": 0.77, "charge": -0.91, "hydrogen_bonds_accepted": 0, "angle_from_the_leaving_atom": 105}, {"atoms": "Si2–O3", "group": "OH", "length_ang": 1.648, "bond_order": 0.75, "charge": -0.91, "hydrogen_bonds_accepted": 0, "angle_from_the_leaving_atom": 114}, {"atoms": "Si2–O4", "group": "OH", "length_ang": 1.648, "bond_order": 0.75, "charge": -0.91, "hydrogen_bonds_accepted": 0, "angle_from_the_leaving_atom": 114}], "highest_filled_eV": -9.529, "lowest_empty_eV": 0.703, "imaginary_modes_counted_as_real_per_cm": ["34i"]}, "etchant_with_its_waters": {"molecules": "4 H₂O", "highest_filled_eV": -11.552}}, "mechanism": "associative: the centre takes a new group, and the bond breaks afterwards", "lowest_path_found": [{"point": "the reactants' complex", "molecules": "GeSi₄H₁₂O₃ + 4 H₂O", "free_energy_at_25_C_kJ_per_mol": {"ωB97M-V": 4.5, "PBE0-D3(BJ)": -0.9, "r²SCAN-D4": -0.8, "LC-ωPBE-D3(BJ)": 4.0, "ωB97M-V in C-PCM": 11.5}, "energy_without_thermal_terms_by_ωB97M-V_kJ_per_mol": -52.5, "centre": "Si2", "centre's_charge": 1.63, "centre's_neighbours": [{"atoms": "Si2–Ge5", "group": "Ge(Si)(Si)(Si), which leaves", "length_ang": 2.395, "bond_order": 0.83, "charge": -0.42}, {"atoms": "Si2–O1", "group": "OH", "length_ang": 1.655, "bond_order": 0.72, "charge": -0.91, "hydrogen_bonds_accepted": 1, "angle_from_the_leaving_atom": 109}, {"atoms": "Si2–O3", "group": "OH", "length_ang": 1.634, "bond_order": 0.79, "charge": -0.93, "hydrogen_bonds_accepted": 0, "angle_from_the_leaving_atom": 112}, {"atoms": "Si2–O4", "group": "OH", "length_ang": 1.641, "bond_order": 0.77, "charge": -0.92, "hydrogen_bonds_accepted": 0, "angle_from_the_leaving_atom": 112}], "imaginary_modes_counted_as_real_per_cm": ["23i"]}, {"point": "saddle 1", "what": "Between the two ends of its descents, Si2–O9 forms.", "unstable_mode_per_cm": "121i", "that_mode_mostly_changes": ["Si2–O9"], "free_energy_at_25_C_kJ_per_mol": {"ωB97M-V": 52.7, "PBE0-D3(BJ)": 58.5, "r²SCAN-D4": 53.6, "LC-ωPBE-D3(BJ)": 59.4, "ωB97M-V in C-PCM": 55.7}, "energy_without_thermal_terms_by_ωB97M-V_kJ_per_mol": -5.2, "note": "By ωB97M-V, with the thermal terms, it lies under a neighbouring minimum, and so is no barrier from that side.", "centre": "Si2", "centre's_charge": 1.59, "centre's_neighbours": [{"atoms": "Si2–Ge5", "group": "Ge(Si)(Si)(Si), which leaves", "length_ang": 2.387, "bond_order": 0.85, "charge": -0.37}, {"atoms": "Si2–O1", "group": "OH", "length_ang": 1.68, "bond_order": 0.69, "charge": -0.87, "hydrogen_bonds_accepted": 1, "angle_from_the_leaving_atom": 116}, {"atoms": "Si2–O3", "group": "OH", "length_ang": 1.66, "bond_order": 0.74, "charge": -0.91, "hydrogen_bonds_accepted": 0, "angle_from_the_leaving_atom": 120}, {"atoms": "Si2–O4", "group": "OH", "length_ang": 1.699, "bond_order": 0.67, "charge": -0.93, "hydrogen_bonds_accepted": 0, "angle_from_the_leaving_atom": 101}, {"atoms": "Si2–O9", "group": "OH₂", "length_ang": 2.308, "bond_order": 0.21, "charge": -0.74, "hydrogen_bonds_accepted": 0, "angle_from_the_leaving_atom": 83}]}, {"point": "intermediate 1", "what": "an adduct", "molecules": "GeSi₄H₁₄O₄ + 3 H₂O", "free_energy_at_25_C_kJ_per_mol": {"ωB97M-V": 56.5, "PBE0-D3(BJ)": 59.7, "r²SCAN-D4": 54.3, "LC-ωPBE-D3(BJ)": 61.0, "ωB97M-V in C-PCM": 61.3}, "energy_without_thermal_terms_by_ωB97M-V_kJ_per_mol": -8.2, "centre": "Si2", "centre's_charge": 1.59, "centre's_neighbours": [{"atoms": "Si2–Ge5", "group": "Ge(Si)(Si)(Si), which leaves", "length_ang": 2.403, "bond_order": 0.82, "charge": -0.38}, {"atoms": "Si2–O1", "group": "OH", "length_ang": 1.728, "bond_order": 0.62, "charge": -0.94, "hydrogen_bonds_accepted": 0, "angle_from_the_leaving_atom": 97}, {"atoms": "Si2–O3", "group": "OH", "length_ang": 1.675, "bond_order": 0.72, "charge": -0.91, "hydrogen_bonds_accepted": 0, "angle_from_the_leaving_atom": 121}, {"atoms": "Si2–O4", "group": "OH", "length_ang": 1.685, "bond_order": 0.68, "charge": -0.87, "hydrogen_bonds_accepted": 1, "angle_from_the_leaving_atom": 117}, {"atoms": "Si2–O9", "group": "OH₂", "length_ang": 2.019, "bond_order": 0.33, "charge": -0.71, "hydrogen_bonds_accepted": 0, "angle_from_the_leaving_atom": 86}]}, {"point": "saddle 2", "what": "Between the two ends of its descents, Si2–Ge5 breaks and H27 moves from O10 to O12.", "unstable_mode_per_cm": "431i", "that_mode_mostly_changes": ["O10–H27", "O12–H27"], "free_energy_at_25_C_kJ_per_mol": {"ωB97M-V": 64.6, "PBE0-D3(BJ)": 56.4, "r²SCAN-D4": 48.2, "LC-ωPBE-D3(BJ)": 69.0, "ωB97M-V in C-PCM": 70.8}, "energy_without_thermal_terms_by_ωB97M-V_kJ_per_mol": 7.0, "centre": "Si2", "centre's_charge": 1.69, "centre's_neighbours": [{"atoms": "Si2–Ge5", "group": "Ge(Si)(Si)(Si), which leaves", "length_ang": 2.606, "bond_order": 0.62, "charge": -0.49}, {"atoms": "Si2–O1", "group": "OH", "length_ang": 1.677, "bond_order": 0.71, "charge": -0.9, "hydrogen_bonds_accepted": 0, "angle_from_the_leaving_atom": 92}, {"atoms": "Si2–O3", "group": "OH", "length_ang": 1.691, "bond_order": 0.68, "charge": -0.87, "hydrogen_bonds_accepted": 1, "angle_from_the_leaving_atom": 92}, {"atoms": "Si2–O4", "group": "OH", "length_ang": 1.688, "bond_order": 0.68, "charge": -0.87, "hydrogen_bonds_accepted": 1, "angle_from_the_leaving_atom": 91}, {"atoms": "Si2–O10", "group": "OH", "length_ang": 1.792, "bond_order": 0.49, "charge": -0.79, "hydrogen_bonds_accepted": 1, "angle_from_the_leaving_atom": 178}], "other_changing_bonds": [{"atoms": "O10–H27", "length_ang": 1.253, "bond_order": 0.38}, {"atoms": "O12–H27", "length_ang": 1.167, "bond_order": 0.46}]}, {"point": "intermediate 2", "what": "an intermediate with the bond broken and a new group on the centre", "molecules": "SiH₄O₄ + GeSi₃H₉⁻ + H₃O⁺ + 2 H₂O", "free_energy_at_25_C_kJ_per_mol": {"ωB97M-V": 31.1, "PBE0-D3(BJ)": 25.2, "r²SCAN-D4": 18.8, "LC-ωPBE-D3(BJ)": 49.5, "ωB97M-V in C-PCM": 49.2}, "energy_without_thermal_terms_by_ωB97M-V_kJ_per_mol": -29.2, "centre": "Si2", "centre's_charge": 1.96, "centre's_neighbours": [{"atoms": "Si2–Ge5", "group": "Ge(Si)(Si)(Si), which leaves", "length_ang": 4.339, "bond_order": 0, "charge": -0.62}, {"atoms": "Si2–O1", "group": "OH", "length_ang": 1.634, "bond_order": 0.76, "charge": -0.92, "hydrogen_bonds_accepted": 0, "angle_from_the_leaving_atom": 46}, {"atoms": "Si2–O3", "group": "OH", "length_ang": 1.627, "bond_order": 0.77, "charge": -0.94, "hydrogen_bonds_accepted": 0, "angle_from_the_leaving_atom": 94}, {"atoms": "Si2–O4", "group": "OH", "length_ang": 1.648, "bond_order": 0.7, "charge": -0.88, "hydrogen_bonds_accepted": 1, "angle_from_the_leaving_atom": 78}, {"atoms": "Si2–O9", "group": "OH", "length_ang": 1.631, "bond_order": 0.76, "charge": -0.92, "hydrogen_bonds_accepted": 0, "angle_from_the_leaving_atom": 152}]}, {"point": "saddle 3", "what": "Between the two ends of its descents, H27 moves from O10 to Ge5.", "unstable_mode_per_cm": "1154i", "that_mode_mostly_changes": ["O10–H27", "Ge5–H27"], "free_energy_at_25_C_kJ_per_mol": {"ωB97M-V": 30.0, "PBE0-D3(BJ)": 24.2, "r²SCAN-D4": 12.6, "LC-ωPBE-D3(BJ)": 42.9, "ωB97M-V in C-PCM": 40.3}, "energy_without_thermal_terms_by_ωB97M-V_kJ_per_mol": -12.7, "note": "By ωB97M-V, with the thermal terms, it lies under a neighbouring minimum, and so is no barrier from that side.", "centre": "Si2", "centre's_charge": 1.95, "centre's_neighbours": [{"atoms": "Si2–Ge5", "group": "Ge(Si)(Si)(Si), which leaves", "length_ang": 4.759, "bond_order": 0, "charge": -0.46}, {"atoms": "Si2–O1", "group": "OH", "length_ang": 1.638, "bond_order": 0.74, "charge": -0.91, "hydrogen_bonds_accepted": 0, "angle_from_the_leaving_atom": 66}, {"atoms": "Si2–O3", "group": "OH", "length_ang": 1.642, "bond_order": 0.72, "charge": -0.9, "hydrogen_bonds_accepted": 1, "angle_from_the_leaving_atom": 61}, {"atoms": "Si2–O4", "group": "OH", "length_ang": 1.635, "bond_order": 0.75, "charge": -0.92, "hydrogen_bonds_accepted": 0, "angle_from_the_leaving_atom": 159}, {"atoms": "Si2–O9", "group": "OH", "length_ang": 1.624, "bond_order": 0.78, "charge": -0.93, "hydrogen_bonds_accepted": 0, "angle_from_the_leaving_atom": 91}], "other_changing_bonds": [{"atoms": "Ge5–H27", "length_ang": 1.873, "bond_order": 0.51}, {"atoms": "O10–H27", "length_ang": 1.236, "bond_order": 0.4}]}, {"point": "the products' complex", "molecules": "SiH₄O₄ + GeSi₃H₁₀ + 3 H₂O", "free_energy_at_25_C_kJ_per_mol": {"ωB97M-V": -70.3, "PBE0-D3(BJ)": -54.9, "r²SCAN-D4": -67.5, "LC-ωPBE-D3(BJ)": -60.6, "ωB97M-V in C-PCM": -64.9}, "energy_without_thermal_terms_by_ωB97M-V_kJ_per_mol": -117.5, "centre": "Si2", "centre's_charge": 1.93, "centre's_neighbours": [{"atoms": "Si2–Ge5", "group": "GeH(Si)(Si)(Si), which leaves", "length_ang": 4.422, "bond_order": 0, "charge": -0.13}, {"atoms": "Si2–O1", "group": "OH", "length_ang": 1.636, "bond_order": 0.75, "charge": -0.93, "hydrogen_bonds_accepted": 0}, {"atoms": "Si2–O3", "group": "OH", "length_ang": 1.634, "bond_order": 0.76, "charge": -0.94, "hydrogen_bonds_accepted": 0}, {"atoms": "Si2–O4", "group": "OH", "length_ang": 1.638, "bond_order": 0.74, "charge": -0.94, "hydrogen_bonds_accepted": 0}, {"atoms": "Si2–O11", "group": "OH", "length_ang": 1.636, "bond_order": 0.75, "charge": -0.91, "hydrogen_bonds_accepted": 0}], "imaginary_modes_counted_as_real_per_cm": ["20i"]}], "barrier": {"at_25_C_kJ_per_mol": {"ωB97M-V": 64.6, "PBE0-D3(BJ)": 60.6, "r²SCAN-D4": 55.1, "LC-ωPBE-D3(BJ)": 69.0, "ωB97M-V in C-PCM": 70.8}, "range_over_the_methods_kJ_per_mol": 15.7, "that_range_as_percent_of_ωB97M-V's_barrier": 24, "by_ωB97M-V_it_runs": "from the separate reactants to saddle 2", "its_parts_by_ωB97M-V_kJ_per_mol": {"energy_in_a_vacuum": -5.2, "the_continuum": 12.1, "zero_point_energy": 6.3, "thermal_enthalpy": -5.3, "minus_T_times_entropy": 56.7}, "the_same_rise_by_the_structures'_B3LYP-D4_kJ_per_mol": 76.1}, "rates": [{"celsius": 25, "barrier_by_ωB97M-V_kJ_per_mol": 64.6, "log10_of_the_rate_per_second_in_pure_water": {"ωB97M-V": 1.5, "PBE0-D3(BJ)": 2.2, "r²SCAN-D4": 3.1, "LC-ωPBE-D3(BJ)": 0.7, "ωB97M-V in C-PCM": 0.4}}, {"celsius": 80, "barrier_by_ωB97M-V_kJ_per_mol": 75.3, "log10_of_the_rate_per_second_in_pure_water": {"ωB97M-V": 1.7, "PBE0-D3(BJ)": 2.6, "r²SCAN-D4": 3.4, "LC-ωPBE-D3(BJ)": 1.1, "ωB97M-V in C-PCM": 0.8}}, {"celsius": 160, "barrier_by_ωB97M-V_kJ_per_mol": 91.0, "log10_of_the_rate_per_second_in_pure_water": {"ωB97M-V": 2.0, "PBE0-D3(BJ)": 2.9, "r²SCAN-D4": 3.6, "LC-ωPBE-D3(BJ)": 1.5, "ωB97M-V in C-PCM": 1.2}}], "net_reaction": {"about": "That bond's reaction with the neutral reagent, between separate molecules in the continuum with no explicit water, each at 1 mol/L but for water, which is pure. Against eight measured equilibria, ωB97M-V's net reactions are 28 kJ/mol (109%) too favourable for the four in which HF replaces a borate's OH, and 6 (47%) off on average for the rest.", "smiles": "O + O[Si](O)(O)[Ge]([SiH3])([SiH3])[SiH3] >> O[Si](O)(O)O + [SiH3][GeH]([SiH3])[SiH3]", "free_energy_at_25_C_kJ_per_mol": {"ωB97M-V": -99.3, "PBE0-D3(BJ)": -83.9, "r²SCAN-D4": -97.7, "LC-ωPBE-D3(BJ)": -87.8, "CCSD(T)": -97.7, "ωB97M-V in C-PCM": -103.2}, "energy_without_thermal_terms_by_ωB97M-V_kJ_per_mol": -78.2}, "other_saddles_or_held_points": {"about": "These are the structures' own B3LYP-D4 energies, with no thermal terms, above the reactants' complex. None is on the paths above.", "list": [{"between": ["intermediate 1", "an adduct"], "is_a_saddle": true, "energy_kJ_per_mol": 76.7, "changing_bonds_ang": ["O–H 1.26", "O–H 1.16"]}, {"between": ["intermediate 2", "an adduct"], "is_a_saddle": true, "energy_kJ_per_mol": 79.1, "changing_bonds_ang": ["Si–Ge 2.87"]}, {"between": ["intermediate 2", "an intermediate with the bond broken and a new group on the centre"], "is_a_saddle": true, "energy_kJ_per_mol": 80.3, "changing_bonds_ang": ["O–H 1.87"]}, {"between": ["intermediate 1", "an intermediate with the bond broken and a new group on the centre"], "is_a_saddle": true, "energy_kJ_per_mol": 87.4, "changing_bonds_ang": ["Si–Ge 3.04"]}]}, "starts_in_the_search": 9627, "series": ["Si(OH)₃ bound to a larger piece of Si or SiGe, in which what changes is the group that leaves", "Si(OH)₃–Ge(SiH₃)₃ with each etchant"], "structures_ang": {"the separate cluster": ["O 0.688 -0.786 2.591", "Si 1.306 -0.841 1.064", "O 1.676 -2.378 0.600", "O 2.798 -0.146 0.975", "Ge -0.322 0.211 -0.314", "Si -2.354 -1.042 -0.226", "Si -0.700 2.427 0.498", "Si 0.509 0.283 -2.552", "H 1.200 -1.163 3.326", "H 0.960 -3.030 0.549", "H 2.882 0.796 1.188", "H -2.115 -2.440 -0.671", "H -2.881 -1.069 1.163", "H -3.380 -0.432 -1.111", "H -1.266 2.380 1.871", "H -1.651 3.151 -0.385", "H 0.579 3.183 0.537", "H 0.765 -1.093 -3.050", "H 1.781 1.051 -2.602", "H -0.475 0.938 -3.451"], "the reactants' complex": ["O 1.487 0.944 1.039", "Si 0.216 -0.037 1.440", "O -0.687 0.728 2.567", "O 0.723 -1.411 2.179", "Ge -1.046 -0.510 -0.540", "Si -0.495 1.061 -2.251", "Si -0.568 -2.709 -1.338", "Si -3.376 -0.330 -0.045", "O 2.711 -2.699 0.779", "O -1.652 3.079 1.685", "O 0.819 3.606 0.618", "O 3.105 -0.347 -0.672", "H 2.126 0.563 0.373", "H -1.108 1.589 2.294", "H 1.412 -1.946 1.716", "H -1.255 0.785 -3.499", "H 0.956 0.988 -2.566", "H -0.809 2.446 -1.812", "H 0.870 -2.831 -1.694", "H -1.375 -3.025 -2.547", "H -0.875 -3.722 -0.293", "H -3.705 1.070 0.336", "H -4.210 -0.700 -1.219", "H -3.742 -1.220 1.088", "H 3.038 -1.246 -0.277", "H 3.471 -2.963 1.323", "H -0.826 3.373 1.224", "H 2.463 -3.498 0.287", "H 1.138 2.677 0.701", "H 0.812 3.785 -0.335", "H 2.675 -0.416 -1.538", "H -2.296 2.915 0.978"], "saddle 1": ["O -0.472 -0.743 -1.772", "Si -1.135 0.480 -0.830", "O -2.691 0.232 -0.309", "O -1.497 1.630 -2.027", "Ge 0.402 1.702 0.526", "Si 0.431 1.116 2.839", "Si 2.581 1.388 -0.406", "Si -0.117 4.029 0.317", "O -0.852 -1.118 0.812", "O 1.559 -2.490 0.766", "O 0.089 -3.382 -1.400", "O -2.230 -3.424 0.105", "H -0.463 -0.527 -2.718", "H -3.345 0.770 -0.782", "H -0.753 2.029 -2.501", "H 1.108 -0.187 3.062", "H -0.949 1.038 3.382", "H 1.169 2.151 3.613", "H 2.560 1.685 -1.863", "H 3.586 2.278 0.234", "H 3.038 -0.018 -0.232", "H -1.536 4.286 0.680", "H 0.092 4.492 -1.081", "H 0.742 4.853 1.209", "H -2.225 -4.102 0.797", "H 0.052 -1.511 0.848", "H 2.297 -1.934 0.473", "H 1.238 -2.937 -0.050", "H -1.459 -3.637 -0.469", "H -0.105 -2.438 -1.624", "H 0.322 -3.818 -2.233", "H -1.439 -1.892 0.635"], "intermediate 1": ["O 0.603 1.235 2.462", "Si -0.266 0.318 1.283", "O -1.244 -0.551 2.329", "O -0.886 1.709 0.560", "Ge 1.642 -0.708 0.242", "Si 2.533 0.871 -1.318", "Si 3.403 -1.146 1.798", "Si 1.174 -2.734 -0.934", "O -1.370 -0.668 -0.091", "O -4.011 -0.167 0.026", "O -1.341 0.196 -2.632", "O -2.893 2.014 -1.241", "H 1.074 0.735 3.143", "H -1.114 -0.313 3.259", "H -0.568 2.521 0.982", "H 2.797 2.173 -0.647", "H 1.574 1.120 -2.429", "H 3.810 0.400 -1.920", "H 4.568 -1.772 1.115", "H 2.954 -2.070 2.874", "H 3.871 0.111 2.444", "H 0.372 -2.477 -2.159", "H 0.413 -3.678 -0.072", "H 2.432 -3.414 -1.349", "H -1.240 -0.385 -1.039", "H -2.353 -0.576 0.058", "H -4.350 0.052 0.908", "H -3.848 0.701 -0.410", "H -1.901 0.966 -2.386", "H -0.499 0.577 -2.925", "H -3.166 2.934 -1.368", "H -2.170 2.026 -0.564"], "saddle 2": ["O 2.063 -0.608 1.424", "Si 1.102 -0.068 0.160", "O 0.676 1.567 0.086", "O 0.648 -1.065 -1.124", "Ge -1.072 -0.660 1.468", "Si -3.143 -0.165 0.364", "Si -1.299 -2.978 2.035", "Si -1.336 0.430 3.588", "O 0.834 3.074 -2.216", "O 2.604 0.276 -0.755", "O 1.135 -0.821 -3.828", "O 2.549 1.230 -2.977", "H 1.601 -0.883 2.227", "H -0.142 1.809 0.543", "H -0.210 -1.501 -1.029", "H -3.244 -0.874 -0.944", "H -4.343 -0.552 1.161", "H -3.266 1.293 0.077", "H -1.304 -3.836 0.815", "H -0.162 -3.439 2.882", "H -2.550 -3.285 2.786", "H -0.193 0.127 4.497", "H -1.381 1.912 3.431", "H -2.580 0.032 4.307", "H 0.754 2.622 -1.340", "H 1.206 3.949 -2.023", "H 2.606 0.776 -1.904", "H 3.301 0.697 -0.231", "H 0.897 -0.980 -2.882", "H 0.297 -0.626 -4.274", "H 1.931 2.013 -2.847", "H 2.023 0.535 -3.478"], "intermediate 2": ["O 2.540 -1.093 -0.174", "Si 2.002 -1.783 -1.554", "O 0.966 -3.009 -1.287", "O 1.208 -0.701 -2.511", "Ge 0.192 0.824 1.404", "Si 0.249 2.385 -0.437", "Si -2.046 1.409 2.081", "Si 1.331 2.248 2.980", "O 3.288 -2.310 -2.409", "O -0.738 -2.345 0.748", "O -1.493 -0.502 -2.728", "O -2.613 -1.368 -0.696", "H 1.864 -0.669 0.408", "H 0.328 -2.900 -0.542", "H 1.634 0.145 -2.722", "H 1.539 2.320 -1.193", "H -0.812 2.098 -1.453", "H 0.072 3.831 -0.092", "H -2.413 0.845 3.417", "H -2.379 2.866 2.163", "H -3.065 0.842 1.136", "H 2.780 2.403 2.642", "H 1.311 1.685 4.366", "H 0.809 3.644 3.118", "H -1.903 -1.796 -0.089", "H 3.922 -2.911 -1.991", "H -0.970 -2.914 1.501", "H -0.326 -1.525 1.129", "H -2.117 -0.977 -1.570", "H -1.667 0.451 -2.799", "H -0.508 -0.580 -2.648", "H -2.984 -0.612 -0.200"], "saddle 3": ["O 0.128 -0.375 -2.692", "Si 0.147 1.260 -2.602", "O 1.114 1.792 -1.386", "O 0.724 1.666 -4.077", "Ge -0.108 -0.910 1.625", "Si 1.651 -2.343 0.835", "Si -0.473 -1.794 3.830", "Si -2.003 -1.813 0.456", "O -1.321 1.921 -2.386", "O 0.053 2.130 1.029", "O 3.463 0.604 -1.056", "O -2.466 2.283 0.081", "H -3.027 1.552 0.390", "H 2.010 1.360 -1.277", "H 0.929 2.595 -4.255", "H 2.027 -2.027 -0.576", "H 2.897 -2.179 1.641", "H 1.328 -3.800 0.859", "H -0.669 -3.274 3.873", "H -1.682 -1.196 4.469", "H 0.672 -1.499 4.741", "H -1.824 -1.711 -1.026", "H -3.251 -1.049 0.757", "H -2.311 -3.249 0.725", "H -1.728 2.024 -1.493", "H -0.903 2.292 0.799", "H 0.041 0.937 1.351", "H 0.511 2.092 0.139", "H 3.342 -0.353 -1.174", "H 4.119 0.854 -1.726", "H -0.376 -0.871 -2.028", "H -3.015 3.080 0.154"], "the products' complex": ["O -0.368 1.544 -1.294", "Si 0.743 0.797 -2.234", "O 1.839 1.841 -2.848", "O 1.478 -0.424 -1.426", "Ge -1.420 -1.274 1.019", "Si -1.158 -2.818 -0.787", "Si -3.143 0.309 0.513", "Si -1.993 -2.469 3.009", "O 3.936 2.268 -1.175", "O 0.433 2.198 1.261", "O -0.028 0.203 -3.549", "O 2.693 0.725 0.755", "H 1.941 1.260 1.103", "H 2.643 2.028 -2.296", "H 1.940 -0.177 -0.590", "H -2.240 -3.837 -0.718", "H -1.264 -2.134 -2.101", "H 0.149 -3.520 -0.713", "H -2.811 1.650 1.059", "H -4.421 -0.138 1.130", "H -3.358 0.423 -0.952", "H -3.267 -3.208 2.805", "H -0.935 -3.451 3.368", "H -2.173 -1.538 4.156", "H 3.638 1.722 -0.410", "H 4.756 1.850 -1.481", "H -0.089 -0.540 1.266", "H 0.504 3.142 1.472", "H -0.818 -0.341 -3.408", "H 3.087 0.277 1.518", "H -0.117 1.801 -0.376", "H -0.174 1.830 1.924"]}, "run_times": ["search by a learned potential (OrbMol-v2) plus a model of solvation (32 atoms): 765 s on 32 vCPUs (AMD EPYC).", "convergence of saddles, with the descents to their ends, by B3LYP-D4 in C-PCM water, in PySCF, 7 runs (32 atoms): 962 to 1,508 s each on 16 vCPUs (AMD EPYC, Intel Xeon).", "relaxation of the lowest candidates by B3LYP-D4 in C-PCM water, in PySCF, 5 runs (32 atoms): 86 to 1,071 s each on 16 vCPUs (AMD EPYC, Intel Xeon).", "vibrations by B3LYP-D4 in C-PCM water, in PySCF, 7 runs (32 atoms): 983 to 1,213 s each on 32 vCPUs (AMD EPYC, Intel Xeon).", "def2-TZVPD single points in PySCF, in four functionals in SMD water, and in ωB97M-V also in C-PCM and a vacuum, 11 runs (32 atoms): 678 to 1,684 s each on 8 vCPUs (AMD EPYC, Intel Xeon).", "search by a learned potential (OrbMol-v2) plus a model of solvation, 3 runs (12 to 20 atoms): 23 to 287 s each on 16 vCPUs (AMD EPYC).", "relaxation of the lowest candidates by B3LYP-D4 in C-PCM water, in PySCF (20 atoms): 352 s on 8 vCPUs (Intel Xeon).", "vibrations by B3LYP-D4 in C-PCM water, in PySCF, 2 runs (14 to 20 atoms): 105 to 428 s each on 16 vCPUs (AMD EPYC).", "relaxation of the lowest candidates by B3LYP-D4 in C-PCM water, in PySCF, 4 runs (3 to 14 atoms): 17 to 133 s each on 4 vCPUs (AMD EPYC).", "vibrations by B3LYP-D4 in C-PCM water, in PySCF, 3 runs (3 to 12 atoms): 7 to 235 s each on 4 vCPUs (AMD EPYC, Intel Xeon).", "search by a learned potential (OrbMol-v2) plus a model of solvation, 2 runs (3 to 9 atoms): 10 to 208 s each on 4 vCPUs (AMD EPYC).", "def2-TZVPD single points in PySCF, in four functionals in SMD water, and in ωB97M-V also in C-PCM and a vacuum, 5 runs (3 to 20 atoms): 18 to 483 s each on 4 vCPUs (AMD EPYC, Intel Xeon)."]}